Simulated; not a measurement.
{"formula": "K2RhBr5", "space_group": "Cmcm", "property": "band gap", "method": {"name": "HSE06, without phonons or spin–orbit coupling, but for the values that name the coupling", "program": "dft", "known_error": "In our tests on 13 compounds of Ru, Rh or Os without moments, to which it gave under 2.3 eV, HSE06's gap was always wider than the measured one, by 0.35 eV on average."}, "notes": ["Coordinates of k are in the reciprocal axes of the conventional cell."], "structure": {"cell": {"a": 11.245, "b": 9.518, "c": 9.4}, "sites": [["K", "8g", 0.2419, 0.2441, 0.25], ["Rh", "4a", 0, 0, 0], ["Br", "4c", 0, 0.9116, 0.25], ["Br", "8e", 0.2231, 0, 0], ["Br", "8f", 0, 0.259, 0.049]], "relaxed_in": "r²SCAN+rVV10", "starting_structure": "a calculated one, made by putting other elements into a structure from the Materials Project or the Crystallography Open Database and relaxing it with the learned potential PET-OMat"}, "values": {"band_gap_eV": 1.92, "gap_type": "indirect", "valence_top_at": "zone-boundary point k = (0.5, 0.5, 0)", "conduction_bottom_at": "Γ", "least_direct_gap_eV": 1.96, "least_direct_gap_at": "Γ", "band_gap_with_spin_orbit_eV": 1.84}, "ground_state": {"method": "r²SCAN+rVV10", "program": "dft", "energy_above_hull_meV_per_atom": 37, "band_gap_eV": 0.96, "magnetic_order": "none"}, "notes_on_the_results": {"notes": ["The gap with spin–orbit coupling is HSE06's, less the 0.08 eV that the coupling takes from the gap in r²SCAN on this structure."]}, "run_times": {"this_property": ["HSE06 single point with band energies (16 atoms, 32 k-points, bands at 2 k-points): 30 s on 32 vCPUs (AMD EPYC).", "r²SCAN single point, 2 runs (16 atoms): 5 s (3×3×3 k-mesh) and 23 s (72 k-points) on 4 vCPUs.", "r²SCAN single point with band energies, 2 runs (16 atoms, 60 k-points): 16 s (bands at 29 k-points) and 32 s (bands at 70 k-points) on 4 vCPUs.", "r²SCAN+SOC single point with band energies (16 atoms, 32 k-points, with a search for the band edges over many further k-points): 21 s on 16 vCPUs (Intel Xeon).", "Together these used 27 vCPU-minutes.", "Of these, the runs added for a study of the band edges with spin–orbit coupling (methods run: r²SCAN, r²SCAN+SOC) used 11 vCPU-minutes.", "A calculation may also rest on runs that weren't added for it."]}}